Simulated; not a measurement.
{"formula": "SnO2", "space_group": "Pbcn", "property": "lattice thermal conductivity", "of": {"temperature_K": 600}, "method": {"name": "the phonons' Boltzmann equation with three-phonon, four-phonon and isotope scattering, and wave-like tunnelling between branches, on forces from r²SCAN", "program": "The DFT code, phono3py 4.13 and FourPhonon 1.3, with our own scripts for the force constants", "known_error": "In our test of r²SCAN near 300 K on 44 crystals that are bonded in three dimensions, it lay typically 13% above single crystals' measured values and 50% above polycrystals', and one in ten was off by a factor of 2."}, "notes": ["The conductivity is a mean over directions, for the perfect lattice as it is at 0 K, whether or not that survives to this temperature.", "The force constants were fitted to the forces in 40 randomly displaced supercells, with Born charges found by perturbation theory with r²SCAN.", "The strongest bonds set the cubic forces' share, which says little of a loosely held atom.", "The carriers' medians are weighted by the heat that each mode carries, and that of the free path needn't be the product of the other two. These medians follow whichever modes still carry the heat, so more scattering can raise them.", "Branches are counted from the lowest at each wavevector.", "The phonons' mesh has 147 wavevectors, and a listed mode's share of the heat is that of all its equivalent wavevectors together. The modes nearest Γ also stand for the longer waves that the mesh misses, so their shares, and those of the lowest frequencies, depend on the mesh.", "Tunnelling between branches is in the conductivity, and is left out of the shares of the heat and of the medians.", "The grains' walls are taken to scatter every phonon. The values by axis within one grain have the bulk crystal's tunnelling.", "An element's sites are numbered in the order in which the structure lists them.", "Wavevectors q are in the reciprocal axes of the conventional cell.", "The values leave out spin–orbit coupling.", "The remaining notes are on the crystal's structure and ground state.", "A real form can lie above another if it is made at high pressure or temperature. DFT can also misrank two forms, as r²SCAN puts rutile above anatase, and hcp Co above bcc.", "The gap of an oxide of Zn, Cd, In or tetravalent Sn in r²SCAN is often half the real one."], "values": {"conductivity_W_per_m_K": 9.1, "conductivity_by_axis_W_per_m_K": {"a": 8.8, "b": 10, "c": 8.1}, "isotopically_pure_conductivity_W_per_m_K": 9.3, "conductivity_in_100_nm_grains_W_per_m_K": 6.2, "conductivity_by_axis_within_one_100_nm_grain_W_per_m_K": {"a": 5.8, "b": 7.0, "c": 5.6}, "frequency_below_which_heat_is_carried_in_100_nm_grains_cm-1": {"50%": 95, "90%": 236}, "percent_of_heat_by_the_lowest_three_branches_in_100_nm_grains": 43, "lattice_thermal_diffusivity_mm2_per_s": 2.9, "isochoric_heat_capacity_MJ_per_m3_K": 3.16, "heat_carriers": {"median_free_path_nm": 43, "median_speed_km_per_s": 3.2, "median_lifetime_ps": 12, "percent_of_heat_capacity_that_carries_half_the_heat": 0.9}, "frequency_below_which_heat_is_carried_cm-1": {"50%": 74, "90%": 192}, "percent_of_heat_by_frequency_cm-1": {"0 to 50": 25, "50 to 100": 43, "100 to 150": 16, "150 to 200": 7, "200 to 250": 3, "250 to 300": 2, "over 300": 4}, "percent_of_heat_by_branch": {"1": 25, "2": 17, "3": 13, "4": 6, "5": 10, "6": 3, "7 to 108": 26}, "modes_that_carry_the_most_heat": [{"branch": 3, "at": "q = (0, 1/7, 0)", "equivalent_wavevectors": 2, "frequency_cm-1": 54, "speed_km_per_s": 6.3, "lifetime_ps": 29, "percent_of_heat": 3.3}, {"branch": 5, "at": "q = (0, 1/7, 1/3)", "equivalent_wavevectors": 4, "frequency_cm-1": 72, "speed_km_per_s": 6.1, "lifetime_ps": 18, "percent_of_heat": 3.1}, {"branch": 3, "at": "q = (1/7, 0, 0)", "equivalent_wavevectors": 2, "frequency_cm-1": 59, "speed_km_per_s": 5.7, "lifetime_ps": 25, "percent_of_heat": 3.0}, {"branch": 1, "at": "q = (1/7, 1/7, 1/3)", "equivalent_wavevectors": 8, "frequency_cm-1": 44, "speed_km_per_s": 2.9, "lifetime_ps": 34, "percent_of_heat": 2.7}, {"branch": 1, "at": "q = (0, 1/7, 1/3)", "equivalent_wavevectors": 4, "frequency_cm-1": 40, "speed_km_per_s": 3.6, "lifetime_ps": 42, "percent_of_heat": 2.6}, {"branch": 5, "at": "q = (1/7, 0, 1/3)", "equivalent_wavevectors": 4, "frequency_cm-1": 83, "speed_km_per_s": 6.2, "lifetime_ps": 12, "percent_of_heat": 2.6}, {"branch": 1, "at": "q = (0, 0, 1/3)", "equivalent_wavevectors": 2, "frequency_cm-1": 25, "speed_km_per_s": 3.6, "lifetime_ps": 82, "percent_of_heat": 2.5}, {"branch": 1, "at": "q = (0, 1/7, 0)", "equivalent_wavevectors": 2, "frequency_cm-1": 30, "speed_km_per_s": 3.6, "lifetime_ps": 64, "percent_of_heat": 2.4}], "heat_capacity_weighted_anharmonic_linewidth_percent_of_frequency": 1.7, "cubic_forces_at_classical_thermal_displacements_percent_of_harmonic": 18, "four_phonon_percent_of_heat_carrying_phonons_scattering": 5, "tunnelling_percent_of_conductivity": 9}, "structure": {"cell": {"a": 4.721, "b": 5.758, "c": 15.903}, "sites": [["Sn", "4c", 0, 0.0297, 0.25], ["Sn", "8d", 0.0028, 0.3476, 0.084], ["O", "8d", 0.2082, 0.3745, 0.5294], ["O", "8d", 0.2128, 0.0719, 0.3622], ["O", "8d", 0.2271, 0.3035, 0.1949]], "relaxed_in": "r²SCAN", "starting_structure": "a calculated one from the Materials Project"}, "ground_state": {"method": "r²SCAN", "program": "dft", "energy_above_hull_meV_per_atom": 11, "magnetic_order": "none"}, "notes_on_the_results": {"notes": ["The conductivity would be 5% higher without four-phonon scattering, and unchanged in the relaxation-time approximation.", "Our own correction for the longest sound waves, which phono3py's mesh samples poorly, gives 14% of the conductivity.", "Tunnelling isn't calculated again for the mean values without four-phonon scattering, with one isotope of each element and in grains, but is held at 0.85 W/(m K).", "By the fitted force constants, the lowest optical mode at Γ is 71 cm⁻¹, moving the atoms mostly along b, with 83% of its kinetic energy on Sn (82% on Sn2) and 17% on O (10% on O1); and the lowest mode of the waves that double the cell, at q = (0, 0, 1/2), is 38 cm⁻¹, moving the atoms mostly along b, with 80% of its kinetic energy on Sn (53% on Sn2 and 27% on Sn1) and 20% on O. Under 40 cm⁻¹ the fit can be off by tens of cm⁻¹, and can hide a weak instability.", "A separate calculation of its harmonic spectrum, by frozen waves, found no imaginary mode at its own wavevectors.", "The remaining notes are on the crystal's structure and ground state.", "The crystal lies 11 meV per atom above another structure of this formula, one from the Materials Project in space group P4_2/mnm."]}, "run_times": {"this_property": ["Drawing of randomly displaced supercells: 2 s on 4 vCPUs (AMD EPYC).", "r²SCAN single point, 44 runs: from 19 s (108 atoms, 4 k-points) to 90 s (180 atoms, 2×2×2 k-mesh) on 16 vCPUs (AMD EPYC), summing to 25 min.", "r²SCAN DFPT permittivity and Born charges with their ground state (36 atoms, 40 k-points, further k-points of its own for the field's response): 3.1 min on 16 vCPUs (AMD EPYC).", "phono3py and FourPhonon, phonon Boltzmann transport with three-phonon scattering and randomly sampled four-phonon processes, after a fit of force constants to given forces (36 atoms, 147 three-phonon q-points): 9.7 min on 16 vCPUs (AMD EPYC).", "Together these used 10 vCPU-hours."]}}